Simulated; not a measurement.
{"formula": "Ta2MnAl3", "space_group": "P6_3/mmc", "property": "orbital make-up of the electronic states", "method": {"name": "r²SCAN, with Löwdin's projections of the states", "program": "our DFT code", "known_error": "In our tests on 61 crystals, our DFT code and VASP agreed within 0.05 eV on a centre and 1 point on a share nine times in ten, but another choice of orbitals often changes a share by 10 to 60% of itself, and typically moves a centre by 0.1 eV, or by 0.3 for an early metal's d and 0.7 for a metal's p."}, "notes": ["Our DFT code projects the states on free atoms' orbitals, made orthogonal by Löwdin's method, and our own script averages over energy, so counts and shares are approximate.", "A shell's centre is the mean energy of the middle 80% of its filled states, over all its element's atoms, and its marks are the means around their 10% and 90% points. Its count includes its share of the bonds, so a formally empty shell has one too.", "Energies are from the Fermi level, and states are counted down to −12 eV, or −17 for Ta 5d and Al 3p. A shell may have gaps between its marks, so its centre is a mean and needn't be a level. Weight in a distant band can pull a mark far out, and the centre too.", "Densities of states are of both spins, and are converged to about 5%, except beside narrow peaks and in dips. Those at the Fermi level are averaged over about 0.1 eV, so beside a steep edge they take in its tail.", "The rest of the states lies in shells that aren't named, such as most elements' outer s, or in no orbital, as between the atoms. Most metals' empty p shells aren't projected on, so their neighbours' counts and shares take in part of that weight.", "These states are calculated without spin–orbit coupling, which would split Ta 5d.", "The remaining notes are on the crystal's structure and ground state.", "r²SCAN can give a metal moments that are too large, or that the real one lacks, and can choose the wrong order."], "caution": "The crystal's structure or ground state is in some doubt; see the notes after the results.", "values": {"filled_shells": {"Ta 5d": {"electrons_per_atom": 4.1, "centre_eV": -2.09, "lower_mark_eV": -5.0, "upper_mark_eV": -0.6}, "Mn 3d": {"electrons_per_atom": 5.8, "centre_eV": -2.52, "lower_mark_eV": -4.2, "upper_mark_eV": -0.8}, "Al 3p": {"electrons_per_atom": 2.4, "centre_eV": -3.94, "lower_mark_eV": -7.8, "upper_mark_eV": -1.3}}, "states_at_the_fermi_level_per_eV_per_atom": 0.47, "mean_states_per_eV_per_atom_in_ranges_from_the_fermi_level": {"−1.5 to 0 eV": 0.69, "−0.3 to 0 eV": 0.43, "0 to 0.3 eV": 0.52, "0 to 1.5 eV": 0.54}, "shares_at_the_fermi_level_percent": {"Ta 5d": 45, "Mn 3d": 31, "Al 3p": 14, "the rest": 11}, "states_at_the_fermi_level_per_eV_per_atom_of_its_element": {"Ta 5d": 0.63, "Mn 3d": 0.86, "Al 3p": 0.13}}, "structure": {"cell": {"a": 5.084, "c": 8.16}, "sites": [["Ta", "4f", "1/3", "2/3", 0.0605], ["Mn", "2a", 0, 0, 0], ["Al", "6h", 0.8316, 0.6632, 0.25]], "relaxed_in": "r²SCAN", "starting_structure": "a calculated one from the Alexandria database"}, "ground_state": {"method": "r²SCAN", "program": "our DFT code", "energy_above_hull_meV_per_atom": 0, "magnetic_order": "antiferromagnetic"}, "notes_on_the_results": {"notes": ["Within 1.5 eV of the Fermi level the density of states, per eV and atom and averaged over about 0.1 eV, is highest (1.05) at −1.30 eV. Within 1.5 eV of the Fermi level it is lowest (0.29) at −0.40 eV.", "The remaining notes are on the crystal's structure and ground state.", "A non-collinear magnetic order, of which none was calculated, is likely to be lower.", "In its magnetic order, a distortion strains the crystal by up to 0.3%, which is averaged out in the structure that is given."]}, "run_times": {"this_property": ["Our DFT code, r²SCAN single point with density of states (24 atoms, 140 k-points, 832-point k-mesh for the density of states, spin-polarised): 98 s on 16 vCPUs (Intel Xeon)."]}}